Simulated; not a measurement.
{"formula": "LiNb3O8", "space_group": "P2_1/c", "property": "the electronic and static permittivities, Born charges and optical vibrations at Γ", "method": {"name": "the dielectric response, starting from the crystal as relaxed in r²SCAN+rVV10", "program": "our DFT code", "run_in": "r²SCAN+rVV10", "as_run": ["Our DFT code calculated the response to a field by perturbation theory in r²SCAN, and the vibrations at Γ from displacements in r²SCAN+rVV10, for the relaxed crystal."], "by_quantity": ["birefringence: r²SCAN, of the electrons alone, at long wavelengths; in size", "electronic permittivity: r²SCAN", "refractive index: r²SCAN, of the electrons alone, at long wavelengths"], "in_general": "Perturbation theory gives the electronic permittivity and, except in most magnets, the Born charges. Where it can't take the ground state's functional, another stands in. Harmonic vibrations give the ions' part. Against measurements, r²SCAN's electronic permittivity was typically 5% off (HSE06's 2%), at worst 31% high or 66% low, and the top frequency 3%. Across 120 crystals, r²SCAN's static permittivity was typically 4% off below 20, and 21% above. Our DFT code gives the electrons' response and force constants. A repeat uses VASP. Our own scripts take slopes where runs give only forces or Berry phases, impose symmetry and sum rules, find the modes, and apply Gonze and Lee's formulas."}, "notes": ["Our DFT code calculated the response to a field by perturbation theory in r²SCAN, and the vibrations at Γ from displacements in r²SCAN+rVV10, for the relaxed crystal."], "values": {"electronic_permittivity": "5.2 (in r²SCAN)", "static_permittivity": 33.3, "refractive_index": "2.281 (in r²SCAN)", "birefringence": "0.101 (in r²SCAN)", "lowest_optical_vibration_at_Γ_in_cm⁻¹": 61, "highest_vibration_at_Γ_without_the_longitudinal_shift_in_cm⁻¹": 904, "highest_vibration_at_Γ_with_the_longitudinal_shift_in_cm⁻¹": 913}, "structure": {"cell": {"a": 7.453, "b": 5.007, "c": 15.258, "beta": 107.42}, "sites": [["Li", "4e", 0.2424, 0.2433, 0.0803], ["Nb", "4e", 0.0197, 0.7441, 0.1646], ["Nb", "4e", 0.251, 0.7475, 0.4262], ["Nb", "4e", 0.4901, 0.2351, 0.3312], ["O", "4e", 0.0026, 0.0659, 0.0983], ["O", "4e", 0.0865, 0.5817, 0.7844], ["O", "4e", 0.1479, 0.0701, 0.4521], ["O", "4e", 0.2376, 0.5955, 0.1553], ["O", "4e", 0.2765, 0.0793, 0.8448], ["O", "4e", 0.3534, 0.6006, 0.5399], ["O", "4e", 0.4123, 0.069, 0.2168], ["O", "4e", 0.4625, 0.5774, 0.9001]], "relaxed_in": "r²SCAN+rVV10", "starting_structure": "a measured one from the Crystallography Open Database"}, "notes_on_the_results": {"notes": ["Electronic permittivity ε∞, with the ions held: 5.42 along b, and from 4.96 to 5.22 in the plane of a and c, with a mean of 5.20. Well below the gap and above the vibrations, the mean gives a refractive index of 2.281, and the birefringence is 0.101.", "Born charges in e, as means over directions, with their range over an element's sites: Li +1.34, Nb +6.27 to +7.43, O −2.81 to −2.46.", "Static permittivity, with the ions free and the cell held: 36.5 along b, and from 23.6 to 39.8 in the plane of a and c, with a mean of 33.3. Of the 28.1 that the ions add to the mean, 2.81 comes from the vibration at 81 cm⁻¹ (kinetic energy 86% Nb and 12% O) and 2.66 from that at 228 cm⁻¹ (52% O, 30% Nb and 17% Li). The polar vibrations' mean frequency, weighted by what each adds and taken over inverse squares, is 175 cm⁻¹.", "Optical vibrations at Γ, without the longitudinal shift, run from 61 to 904 cm⁻¹, and number 141. The lowest one's kinetic energy is 79% Nb and 20% O, and the highest one's 95% O. With the field that a long polar wave brings, the highest frequency in any direction is 913 cm⁻¹."]}, "run_times": {"this_calculation": ["Our DFT code, r²SCAN+rVV10 finite-difference Γ-point phonons with their ground state (48 atoms, 18 k-points): 19 min on 16 vCPUs (Intel Xeon).", "Our DFT code, r²SCAN DFPT permittivity and Born charges with their ground state (48 atoms, 18 k-points, 18-point k-mesh for the density and further k-points of its own for the field's response): 42 s on 16 vCPUs (AMD EPYC).", "Together these used 5.2 vCPU-hours."]}}